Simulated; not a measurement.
{"formula": "La6AuAl2", "space_group": "P-62m", "property": "relaxed structure and formation energy", "method": {"name": "r²SCAN", "program": "dft", "known_error": "On alloys and other crystals with few anions or none in our tests, it missed measured formation enthalpies by 0.05 eV per atom and volumes by 1.5% on average. Its competing phases and elements may have used any of our builds. Put on one zero, their energies agreed within 0.13 meV per atom in nine of ten, but about one magnetic run in fifty ended in another state."}, "notes": ["The values with spin–orbit coupling rest on a further run, with no atom moved and the spins started along c. All the others leave it out.", "The hull is built from a list of measured and predicted phases of these elements, in the same method. Most of those were relaxed by a learned potential and then loosely by DFT, which in a few left the potential's cell as it was.", "In our tests the cohesive energies of 22 transition metals missed by 0.4 eV per atom on average, and a compound carries its elements' errors in proportion.", "The states at the Fermi level are averaged over about 0.1 eV.", "A label such as La1 counts that element's sites, in the structure's order.", "The formation energy is relative to double hcp La, fcc Au and fcc Al.", "Our list of phases has no other structure of this formula, so none was compared."], "caution": "Some of these results are doubtful; see the notes after them.", "structure": {"cell": {"a": 9.041, "c": 3.931}, "sites": [["La", "3f", 0.403, 0, 0], ["La", "3g", 0.7359, 0, 0.5], ["Au", "1a", 0, 0, 0], ["Al", "2d", "1/3", "2/3", 0.5]], "relaxed_in": "r²SCAN", "before_relaxation": {"source": "a calculated one from the Alexandria database", "space_group": "P-62m", "cell": {"a": 9.059, "c": 3.837}, "sites": [["La", "3f", 0.3989, 0, 0], ["La", "3g", 0.7296, 0, 0.5], ["Au", "1a", 0, 0, 0], ["Al", "2d", "1/3", "2/3", 0.5]]}}, "values": {"formation_energy_eV_per_atom": -0.367, "energy_above_hull_meV_per_atom": 62, "cohesive_energy_eV_per_atom": 4.17, "band_gap_eV": 0.0, "states_at_fermi_level_per_eV_per_atom": 1.19, "unenhanced_sommerfeld_coefficient_mJ_per_K2_per_mol_of_atoms": 2.81, "density_g_per_cm3": 6.47, "volume_Å3_per_atom": 30.92, "magnetic_order": "ferromagnetic", "kind_of_order_is_decided_in_this_method": false, "net_moment_μB_per_formula_unit": 0.46, "formation_energy_with_spin_orbit_eV_per_atom": -0.377, "band_gap_with_spin_orbit_eV": 0.0, "states_at_fermi_level_with_spin_orbit_per_eV_per_atom": 1.21, "dimensions_of_bonding": 3, "is_polar": false, "nearest_neighbours_Å": {"La–Au": 3.09, "La–Al": 3.37}, "neighbours": {"La1": "4 Al at 3.38 Å, 8 La (2 at 3.59, 4 at 3.76 and 2 at 3.93 Å) and 1 Au at 3.64 Å", "La2": "2 Au at 3.09 Å, 2 Al at 3.37 Å and 8 La (2 at 3.59, 4 at 3.76 and 2 at 3.93 Å)", "Au": "9 La (6 at 3.09 and 3 at 3.64 Å)", "Al": "9 La (3 at 3.37 and 6 at 3.38 Å)"}, "shortest_distances_of_other_pairs_Å": {"Au–Au": 3.93, "Al–Al": 3.93}, "lowest_mixture_of_other_formulas": [{"formula": "La3Al", "space_group": "P6_3/mmc", "share_of_atoms": 0.444, "formation_energy_eV_per_atom": -0.259, "structure_is_from": "the Materials Project"}, {"formula": "La2Au", "space_group": "Pnma", "share_of_atoms": 0.333, "formation_energy_eV_per_atom": -0.632, "structure_is_from": "the Materials Project"}, {"formula": "LaAl", "space_group": "Cmcm", "share_of_atoms": 0.222, "formation_energy_eV_per_atom": -0.466, "structure_is_from": "the Materials Project"}], "energy_above_that_mixture_meV_per_atom": 62}, "notes_on_the_results": {"notes": ["DFT reaches this structure both by itself and after a learned potential has taken the relaxation's first steps. No distortion of lower symmetry was looked for, except any that an order of spins or orbitals brings, so the crystal may be unstable against one.", "The magnetic order is undecided, since the lowest states are too close to rank with confidence. DFT often gives a metal weak moments that the real one lacks, so this one's may not be real.", "In its magnetic order, a distortion shifts atoms by up to 0.02 Å, which is averaged out in the structure that is given."]}, "run_times": {"relaxation_and_ground_state": ["The learned potential PET-MAD, first guess at the structure, which DFT may not use (9 atoms): 9 s on 4 vCPUs (AMD EPYC).", "r²SCAN single point, 10 runs (9 atoms): from 14 s (144 k-points, light settings) to 2.0 min (144 k-points, spin-polarised, light settings) on 4 vCPUs (AMD EPYC), summing to 8.2 min.", "r²SCAN single point, 4 runs (spin-polarised): from 36 s (18 atoms, 80 k-points, light settings) to 84 s (18 atoms, 72 k-points, light settings) on 16 vCPUs (AMD EPYC), summing to 4.1 min.", "r²SCAN relaxation, 3 runs (9 atoms): from 25 s (468 k-points, 5 steps) to 2.5 min (468 k-points, spin-polarised, 6 steps) on 16 vCPUs (AMD EPYC), summing to 3.7 min.", "r²SCAN relaxation (9 atoms, 63 k-points, 2 steps): 11 s on 4 vCPUs (AMD EPYC).", "r²SCAN single point with band energies (9 atoms, 468 k-points, bands at 144 k-points, spin-polarised): 96 s on 16 vCPUs (AMD EPYC).", "r²SCAN single point with density of states (9 atoms, 64 k-points, 512-point k-mesh for the density of states, spin-polarised): 33 s on 16 vCPUs (AMD EPYC).", "r²SCAN+SOC single point with density of states (9 atoms, 64 k-points, 512-point k-mesh for the density of states): 1.7 min on 16 vCPUs (AMD EPYC).", "Together these used 3.7 vCPU-hours."]}}